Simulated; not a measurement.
{"formula": "ScCo3C", "space_group": "Pm-3m", "property": "phonon-limited electrical resistivity", "method": {"name": "An attempt at harmonic phonons and their coupling to the electrons by linear response in r²SCAN, without spin–orbit coupling, and then at the Boltzmann equation, whose result our own script scales to the converged plasma energy", "program": "dft", "known_error": "In our tests it gave 0.35 to 1.6 times the measured resistivities of 37 compounds, and typically 0.85 times."}, "notes": ["The remaining notes are on the crystal's structure and ground state.", "r²SCAN puts the magnetic metals Cr, Fe and Co too low in energy beside many of their compounds, so one that has been made can seem unstable, most of all where that element is among its competing phases.", "r²SCAN can give a metal moments that are too large, or that the real one lacks, and can choose the wrong order."], "caution": "Some of these results are doubtful; see the notes after them.", "structure": {"cell": {"a": 3.833}, "sites": [["Sc", "1a", 0, 0, 0], ["Co", "3c", 0, 0.5, 0.5], ["C", "1b", 0.5, 0.5, 0.5]], "relaxed_in": "r²SCAN", "starting_structure": "a calculated one from the Materials Project"}, "values": {"resistivity_300K_microohm_cm": null}, "ground_state": {"method": "r²SCAN", "program": "dft", "energy_above_hull_meV_per_atom": 84, "magnetic_order": "ferromagnetic"}, "notes_on_the_results": {"notes": ["No value is given. The ground state has moments, which a run in PBEsol didn't keep, and this calculation is of the crystal without them.", "It is a semimetal or a poor metal, with a plasma energy of 0.8 eV in r²SCAN, whose few carriers depend too much on the functional and the mesh. The run's numbers follow all the same. They may be far off.", "The DFT code relaxed the crystal again in r²SCAN, where its volume is 4.4% smaller. Linear response gave its harmonic phonons and their coupling to the electrons, on a mesh that stands for a supercell 13 Å wide. The electrons' smearing of 0.4 eV, with which the phonons were calculated, can hide a weak charge-density wave. For the sums over the Fermi surface, the phonons and their coupling were interpolated onto a much denser mesh.", "By the Boltzmann equation, phonons give a perfect crystal 76.1 μΩ cm at 300 K.", "Carriers, in r²SCAN: a plasma energy of 0.84 eV, 0.21 states per eV per atom at the Fermi level, and a root mean square speed of 0.12 × 10⁶ m/s. The density of states is averaged over much less than 0.1 eV, and a mean over that range differs from it.", "Scattering: λ = 0.05, and λ_tr = 0.05 with each collision counted by how much it turns the current. Half of λ_tr comes from phonons under 23.2 meV. The lifetime, by Drude's formula, is 91.1 fs.", "In μΩ cm, the resistivity is 1207 λ_tr over the square of the plasma energy in eV, times 0.92 for how fully 300 K excites the phonons, and times 0.90 for the rest: the current favours the states that scatter least, and the bands change within kT of the Fermi level. With only the temperature and the phonons' excitation changed, as in Ziman's formula, it rises by 0.384% per K at 300 K, and falls to 10.1 μΩ cm at 77 K, where that formula errs high. Half of the resistivity at 77 K comes from phonons under 14.2 meV.", "The mean free path, weighted by the current, is 11.4 nm. A square wire 8 nm wide along an edge of the cubic cell would have 189 μΩ cm, if its walls scatter every electron diffusely. Wires in other directions may differ: in our two tests on cubic metals, they gave up to 7% more in NiAl, and about twice as much in ReO₃.", "By Drude's formula, the resistivity is scaled from the plasma energy on the Fermi surface's mesh to the converged one. The mean free path isn't scaled, and its change with the mesh isn't given. With an eighth of the points on the mesh for the Fermi surface, the resistivity comes out 1% lower, and the wire's differs by under 1%. The density of states on the mesh for the Fermi surface is 4% above the converged one, so λ is probably about as much too high. The figure that is given for the states at the Fermi level is the converged one, and not the mesh's. The phonons' own mesh wasn't refined."]}, "run_times": {"this_property": ["r²SCAN single point, 2 runs (5 atoms): 5 s (256 k-points) and 5 s (1,458 k-points) on 4 vCPUs (AMD EPYC).", "r²SCAN relaxation (5 atoms, 686 k-points, 6 steps): 7 s on 4 vCPUs (AMD EPYC).", "r²SCAN DFPT electron–phonon coupling with its ground state, Boltzmann resistivity and Eliashberg equations (5 atoms, 864 k-points, 32-point q-mesh, 16,384-point fine k- and q-mesh): 11 min on 16 vCPUs (AMD EPYC).", "Together these used 3.0 vCPU-hours."]}}